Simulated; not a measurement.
{"material": "amorphous SiO₂/largely crystalline HfO₂ with an oxide layer of 50% Al and 50% Po", "family": "dipole layers between amorphous silica and largely crystalline hafnia", "design": {"dopant": "Al", "codopant": "Po", "share": 50}, "added_cations_1e14_per_cm2": {"Al": 3.63, "Po": 3.63}, "method": "Learned potentials made this structure. NEP89 quenched the two films, and PET-MAD relaxed them, and then, with every mass set to 25 u, melted the middle of the stack at 5000 K, held it at 3200 K for 4.5 ps, cooled it to 1400 K in 9 ps and then to 100 K, and relaxed it. r²SCAN at 500 eV (PAW, Γ point, dipole correction) then relaxed it for up to 12 steps, towards 0.12 eV/Å. Atoms tagged 0 stayed where the potentials put them, and those tagged 2 moved as one body. The undoped stacks' and crystalline oxides' values were calculated beforehand in the DFT code, with the same PAW files. A threshold shift is the vacuum step of a blank, which is the same stack with a layer of HfO₂, less this stack's.", "check_against_measurements": "This method missed its check: for six elements, differences between mean shifts were 0.32 V off, where 0.25 was allowed and predicting no change gives 0.44. That supports a large change's direction, and not its size. The other quantities are unchecked. Measured with Al alone, in other stacks: +40 mV for each 10¹⁴/cm² (Suarez-Segovia et al., IEEE Electron Device Letters), and +0.12 V for 0.56 nm of its oxide (Zheng et al., IEEE Transactions on Electron Devices, 2022). No measured shift was compared for Po.", "limits": "There is no silicon channel, gate metal or fixed charge, and the layer was put at the interface by hand. The potentials have no explicit long-range electrostatics. PET-MAD's energies favour large dipoles more than r²SCAN's do, so it probably exaggerates differences between layers. The slab's free faces can set its gap. The melt's height is fixed by an assumed volume for each oxide, which the added thickness mostly repeats.", "note": "This is one small glass. Its step scatters from glass to glass by 0.6 to 1.2 V, depending on the layer, so only the mean of many is a prediction. A state's shares are as the DFT code divides it among the atoms, and another division would give other shares.", "zero_of_the_shifts": "The blank only adds HfO₂ to HfO₂, which should shift nothing, yet its vacuum step lies 0.26 ± 0.05 V from that of the stack with no layer, for an unknown cause. So the zero of these shifts is unsure by about that much, and those from the blank were mostly more negative than the measured ones.", "threshold_shift_of_all_cells_V": {"mean": -0.625, "standard_error": 0.078, "cells": 123, "mean_from_the_stack_with_no_layer": -0.358}, "r2SCAN": {"vacuum_step_hafnia_less_silica_eV": -0.475, "slab_gap_eV": 2.019, "highest_filled_state_shares": {"O": 0.95, "Si": 0.0, "Hf": 0.05, "Po": 0.0, "Al": 0.0}, "lowest_empty_state_shares": {"O": 0.46, "Si": 0.02, "Hf": 0.01, "Po": 0.51, "Al": 0.01}, "threshold_shift_V": -1.202, "largest_force_left_eV_per_angstrom": 0.116, "dopants": {"Al": {"effective_coordination_number": 3.93, "oxygen_bond_angstrom": 1.765, "share_of_its_oxygens_on_Si": 0.25, "share_of_its_oxygens_on_Hf": 0.56}, "Po": {"effective_coordination_number": 3.46, "oxygen_bond_angstrom": 2.055, "share_of_its_oxygens_on_Si": 0.43, "share_of_its_oxygens_on_Hf": 0.36}}, "Si_O_Si_bridges": 41, "oxygens_on_one_Si": 14, "O_O_bonds": 0}, "structure_from_the_learned_potentials": {"cell_angstrom": [10.5, 10.5, 29.0], "elements": "O O O O Si O O Si Si Si O O Si O O O O Si Si O O O O O Si Si O Si O O O O O Si Si Si O Si Si Si Si O O O O O O Si O O O O O O O O O O Si Si Si O O Si O O Si O O O Si O O O Hf O O Hf O O O Hf O O Hf O Hf Hf O O O O Hf Hf Hf O O O Hf Hf O O O O O O O Hf Hf Hf Hf O O Hf Hf O O O O Hf O O Hf Hf O Hf O Hf O O O Hf O O O O O O Hf O O O O O O Po Al O O O O Po Al Al O Po O Al Po O O O O O O O", "tags": "0100101111100111011011101001101010000000011100100110101000010000011011102121121212222122211211122112222222111111122211111211211212121212222212111111111111111111111111", "positions_angstrom": [[6.782, 2.084, 7.438], [9.892, 2.409, 12.34], [2.41, 1.189, 8.236], [6.141, 0.869, 5.199], [0.894, 5.87, 12.188], [6.708, 7.78, 6.467], [6.027, 1.314, 16.228], [9.001, 2.359, 11.017], [0.065, 4.381, 9.523], [5.546, 9.11, 11.117], [1.127, 3.154, 9.421], [4.824, 8.987, 5.32], [7.979, 6.825, 6.885], [4.965, 2.061, 12.234], [4.837, 5.707, 10.1], [0.585, 5.386, 10.681], [10.348, 5.186, 8.12], [2.795, 10.075, 10.485], [8.055, 7.692, 9.74], [9.706, 1.882, 7.841], [2.408, 9.435, 11.939], [7.472, 2.284, 11.557], [7.824, 6.143, 10.238], [5.014, 4.557, 7.636], [6.171, 1.384, 11.337], [10.426, 5.354, 6.505], [1.465, 5.712, 6.053], [7.302, 5.017, 14.451], [2.026, 9.282, 9.339], [2.702, 5.34, 8.331], [9.209, 3.65, 10.068], [10.083, 3.88, 5.949], [7.092, 3.613, 15.142], [9.359, 0.531, 8.675], [7.016, 2.098, 5.826], [4.957, 0.007, 5.927], [5.346, 5.989, 5.377], [6.513, 0.741, 8.296], [1.21, 9.049, 7.959], [5.143, 7.518, 5.987], [9.977, 2.309, 6.295], [4.354, 9.742, 10.235], [2.38, 2.367, 13.364], [10.287, 6.964, 12.634], [9.336, 6.486, 6.01], [7.905, 10.429, 8.314], [2.544, 1.186, 10.649], [2.366, 6.455, 7.204], [0.948, 1.643, 5.96], [6.26, 10.358, 11.899], [5.99, 1.268, 9.733], [7.331, 5.355, 7.074], [9.487, 9.306, 13.272], [8.602, 1.874, 5.486], [3.71, 3.349, 9.544], [1.222, 7.476, 7.749], [6.362, 3.542, 5.426], [3.753, 7.246, 6.85], [2.174, 0.802, 6.64], [6.374, 6.97, 15.544], [5.979, 4.816, 6.355], [10.334, 9.829, 8.234], [5.356, 10.391, 7.524], [4.13, 4.898, 8.952], [1.809, 9.721, 6.612], [2.398, 6.46, 12.285], [2.482, 2.296, 9.436], [3.577, 0.885, 5.819], [9.374, 0.985, 10.22], [7.899, 6.229, 15.411], [9.144, 8.093, 12.313], [8.545, 7.534, 8.205], [7.75, 5.54, 21.975], [3.982, 2.311, 17.904], [2.498, 6.659, 22.271], [0.718, 0.714, 14.273], [2.437, 4.056, 19.916], [9.5, 1.407, 22.273], [9.512, 1.59, 20.226], [7.748, 8.066, 21.783], [8.591, 0.454, 15.461], [4.248, 4.075, 23.371], [4.24, 2.818, 21.788], [5.998, 8.031, 23.734], [2.498, 1.41, 22.273], [9.489, 4.073, 19.934], [6.0, 6.657, 22.266], [4.247, 9.324, 23.369], [2.501, 5.225, 23.801], [8.316, 1.589, 18.064], [0.723, 4.418, 18.087], [0.745, 8.065, 21.785], [7.811, 8.178, 19.641], [2.664, 0.583, 18.232], [4.328, 3.164, 19.722], [6.001, 5.223, 23.795], [0.746, 2.816, 21.79], [6.187, 6.959, 20.065], [8.108, 2.206, 16.146], [5.999, 1.408, 22.271], [9.499, 2.78, 23.743], [2.496, 8.032, 23.741], [5.998, 10.472, 23.798], [2.499, 10.474, 23.799], [4.248, 0.293, 21.979], [7.748, 2.815, 21.787], [0.668, 1.387, 18.229], [9.446, 5.463, 18.508], [7.675, 2.84, 19.681], [0.754, 2.962, 19.655], [6.005, 9.9, 16.929], [6.288, 8.567, 15.445], [7.768, 4.257, 18.012], [0.748, 9.321, 23.37], [7.749, 9.32, 23.368], [9.499, 10.47, 23.8], [1.875, 9.463, 18.925], [9.795, 3.054, 15.481], [2.22, 6.795, 20.022], [6.197, 5.664, 18.532], [9.525, 6.831, 20.128], [7.749, 0.291, 21.981], [0.71, 8.15, 19.638], [2.392, 5.602, 18.47], [9.498, 8.029, 23.737], [0.377, 2.87, 13.887], [2.62, 1.547, 20.046], [7.75, 4.074, 23.368], [5.991, 1.717, 20.11], [9.497, 5.223, 23.797], [5.848, 5.934, 14.284], [0.749, 4.072, 23.374], [2.997, 1.029, 15.956], [5.997, 2.783, 23.739], [6.117, 4.175, 19.959], [0.749, 0.289, 21.98], [0.75, 5.538, 21.981], [2.497, 2.782, 23.745], [9.5, 6.657, 22.268], [4.24, 8.068, 21.785], [4.246, 9.959, 17.638], [4.247, 5.542, 21.98], [6.994, 9.547, 18.53], [2.534, 8.458, 14.339], [7.605, 7.608, 12.615], [3.946, 3.613, 13.093], [4.451, 2.107, 16.238], [4.345, 3.347, 15.005], [4.266, 4.93, 18.462], [7.953, 6.845, 18.159], [9.567, 9.423, 19.316], [2.659, 0.169, 14.102], [9.642, 0.597, 18.776], [9.883, 10.057, 14.761], [9.172, 8.404, 10.687], [1.078, 7.302, 15.737], [4.84, 8.061, 12.168], [3.117, 7.962, 12.652], [6.485, 6.056, 11.766], [6.587, 8.401, 10.073], [0.343, 9.166, 15.985], [2.712, 6.7, 16.707], [0.891, 4.694, 13.318], [7.821, 4.844, 12.929], [0.409, 6.974, 17.883], [5.592, 6.522, 16.848]]}, "structure_after_r2SCAN": {"cell_angstrom": [10.5, 10.5, 29.0], "elements": "O O O O Si O O Si Si Si O O Si O O O O Si Si O O O O O Si Si O Si O O O O O Si Si Si O Si Si Si Si O O O O O O Si O O O O O O O O O O Si Si Si O O Si O O Si O O O Si O O O Hf O O Hf O O O Hf O O Hf O Hf Hf O O O O Hf Hf Hf O O O Hf Hf O O O O O O O Hf Hf Hf Hf O O Hf Hf O O O O Hf O O Hf Hf O Hf O Hf O O O Hf O O O O O O Hf O O O O O O Po Al O O O O Po Al Al O Po O Al Po O O O O O O O", "tags": "0100101111100111011011101001101010000000011100100110101000010000011011102121121212222122211211122112222222111111122211111211211212121212222212111111111111111111111111", "positions_angstrom": [[6.782, 2.084, 7.438], [10.029, 2.285, 12.343], [2.41, 1.189, 8.236], [6.141, 0.869, 5.199], [0.985, 5.772, 12.176], [6.708, 7.78, 6.467], [6.508, 1.203, 16.206], [9.096, 2.311, 11.051], [0.101, 4.361, 9.516], [5.602, 9.09, 11.079], [1.151, 3.127, 9.404], [4.824, 8.987, 5.32], [7.979, 6.825, 6.885], [5.066, 2.09, 12.218], [4.851, 5.687, 10.113], [0.688, 5.36, 10.644], [10.348, 5.186, 8.12], [2.851, 10.05, 10.452], [8.13, 7.657, 9.749], [9.706, 1.882, 7.841], [2.495, 9.368, 11.891], [7.577, 2.199, 11.589], [7.879, 6.106, 10.197], [5.014, 4.557, 7.636], [6.249, 1.362, 11.345], [10.426, 5.354, 6.505], [1.465, 5.712, 6.053], [7.548, 4.832, 14.276], [2.057, 9.275, 9.315], [2.702, 5.34, 8.331], [9.272, 3.626, 10.119], [10.083, 3.88, 5.949], [7.501, 3.415, 14.956], [9.359, 0.531, 8.675], [7.016, 2.098, 5.826], [4.957, 0.007, 5.927], [5.346, 5.989, 5.377], [6.513, 0.741, 8.296], [1.21, 9.049, 7.959], [5.143, 7.518, 5.987], [9.977, 2.309, 6.295], [4.411, 9.705, 10.184], [2.648, 2.368, 13.462], [10.343, 6.813, 12.638], [9.336, 6.486, 6.01], [7.905, 10.429, 8.314], [2.61, 1.161, 10.646], [2.366, 6.455, 7.204], [0.948, 1.643, 5.96], [6.278, 10.329, 11.897], [6.026, 1.262, 9.745], [7.331, 5.355, 7.074], [9.699, 9.194, 13.265], [8.602, 1.874, 5.486], [3.728, 3.346, 9.533], [1.222, 7.476, 7.749], [6.362, 3.542, 5.426], [3.753, 7.246, 6.85], [2.174, 0.802, 6.64], [6.737, 6.782, 15.461], [5.979, 4.816, 6.355], [10.334, 9.829, 8.234], [5.356, 10.391, 7.524], [4.13, 4.898, 8.952], [1.809, 9.721, 6.612], [2.478, 6.397, 12.304], [2.515, 2.285, 9.438], [3.577, 0.885, 5.819], [9.43, 0.952, 10.217], [8.23, 6.038, 15.171], [9.265, 8.0, 12.325], [8.545, 7.534, 8.205], [8.366, 5.104, 21.849], [4.403, 1.992, 17.845], [3.114, 6.224, 22.146], [1.03, 0.551, 14.261], [3.045, 3.676, 19.798], [10.116, 0.972, 22.147], [10.124, 1.173, 20.095], [8.364, 7.631, 21.657], [8.937, 0.295, 15.487], [4.864, 3.64, 23.246], [4.856, 2.383, 21.663], [6.615, 7.596, 23.609], [3.114, 0.975, 22.147], [10.076, 3.648, 19.793], [6.616, 6.222, 22.141], [4.864, 8.889, 23.244], [3.117, 4.79, 23.676], [8.831, 1.142, 17.981], [1.342, 4.045, 17.962], [1.361, 7.63, 21.66], [8.42, 7.744, 19.509], [3.241, 0.168, 18.151], [4.934, 2.79, 19.628], [6.618, 4.788, 23.669], [1.362, 2.381, 21.664], [6.798, 6.527, 19.925], [8.487, 2.11, 16.171], [6.616, 0.972, 22.146], [10.115, 2.345, 23.617], [3.112, 7.597, 23.615], [6.614, 10.036, 23.672], [3.116, 10.038, 23.673], [4.864, -0.142, 21.853], [8.364, 2.38, 21.661], [1.246, 0.996, 18.104], [10.047, 5.014, 18.38], [8.264, 2.389, 19.58], [1.375, 2.551, 19.544], [6.692, 9.737, 16.828], [6.708, 8.375, 15.342], [8.366, 3.759, 17.784], [1.364, 8.886, 23.244], [8.365, 8.885, 23.242], [10.116, 10.035, 23.674], [2.437, 8.976, 18.622], [10.193, 2.919, 15.499], [2.804, 6.393, 19.838], [6.791, 5.278, 18.383], [10.144, 6.403, 19.99], [8.365, -0.144, 21.855], [1.292, 7.758, 19.547], [3.026, 5.201, 18.313], [10.114, 7.594, 23.612], [0.624, 2.708, 13.84], [3.172, 1.116, 19.955], [8.366, 3.638, 23.242], [6.572, 1.308, 19.969], [10.114, 4.788, 23.671], [6.069, 5.739, 14.25], [1.365, 3.637, 23.248], [3.477, 0.676, 15.884], [6.614, 2.348, 23.614], [6.746, 3.777, 19.786], [1.365, -0.146, 21.854], [1.367, 5.102, 21.855], [3.114, 2.347, 23.619], [10.117, 6.221, 22.142], [4.856, 7.632, 21.659], [4.941, 9.746, 17.548], [4.864, 5.106, 21.854], [7.615, 9.091, 18.382], [2.86, 8.441, 14.289], [7.716, 7.539, 12.613], [4.191, 3.588, 13.25], [4.881, 1.821, 16.203], [4.699, 3.146, 15.066], [4.877, 4.531, 18.301], [8.554, 6.376, 18.026], [10.164, 9.024, 19.222], [2.966, 0.042, 14.025], [10.216, 0.191, 18.633], [10.197, 9.883, 14.76], [9.272, 8.32, 10.695], [1.408, 7.049, 15.752], [4.926, 8.019, 12.113], [3.216, 7.902, 12.591], [6.577, 6.051, 11.723], [6.674, 8.387, 10.077], [0.623, 8.903, 15.944], [3.12, 6.364, 16.512], [1.017, 4.564, 13.26], [7.852, 4.71, 12.689], [0.858, 6.641, 17.735], [6.089, 6.317, 16.824]]}, "run_times": ["melt and quench of 2 cells with the learned potential PET-MAD, 64 runs (166 atoms): 2,505 to 5,119 s each on 4 vCPUs (AMD EPYC, Intel Xeon).", "r²SCAN relaxation, 127 runs (166 atoms): 404 to 3,787 s each on 16 vCPUs (AMD EPYC, Intel Xeon).", "HSE06 single point, 4 runs (166 atoms): 652 to 1,815 s each on 16 vCPUs (AMD EPYC, Intel Xeon)."]}